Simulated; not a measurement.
{"formula": "Cs2Ga2As2O", "space_group": "C2/m", "property": "phonon spectrum", "method": {"name": "harmonic phonons by finite displacements in r²SCAN+rVV10", "program": "The DFT code for the forces and phonopy 4.13 for the interpolation, with our own scripts for the force constants and sums", "known_error": "In our tests of r²SCAN on insulators without moments, the highest optical frequency at Γ, without any longitudinal shift, was typically 1.3% from the measured one (91 crystals) and the entropy at 298 K 1.2% (62), with nine in ten within about 6 and 4%, but one soft polar mode was 30% too low."}, "notes": ["The force constants are from frozen waves at 6 distinct wavevectors, on a superlattice that is at least 8 Å across.", "The LO–TO splitting is from Born charges and ε∞ found by perturbation theory with r²SCAN.", "The optical frequencies at Γ are without the shift of the longitudinal modes.", "On a superlattice under 10 Å across the displacements may be off by 5% or more, since it has few of the long waves on which they rest.", "The sums over the modes are given whether or not the crystal survives to each temperature, and leave out anharmonicity and thermal expansion.", "An instability between the calculated wavevectors could be missed, as could a weak one to a uniform strain.", "The Debye temperature is that of a Debye spectrum with the same mean frequency, and can lie far from the usual one, which rests on the sound waves.", "The dispersion's lines are in the reciprocal axes of the conventional cell, and run from Γ up to the wave that doubles the primitive cell. A point with * is interpolated, which is least sure for the lowest branches, and can make a real mode imaginary. At ζ = 0 the longitudinal modes have their shift for that direction. On a superlattice under 10 Å across, a low mode with * can be off by half or more, as one was in our test of HfVGe.", "Wavevectors q are in the reciprocal axes of the conventional cell.", "The remaining notes are on the crystal's structure and ground state.", "The gap in r²SCAN+rVV10 is typically 20 to 30% too narrow, by our tests."], "structure": {"cell": {"a": 12.29, "b": 4.085, "c": 8.435, "beta": 120.85}, "sites": [["Cs", "4i", 0.4369, 0, 0.6701], ["Ga", "4i", 0.1676, 0, 0.0522], ["As", "4i", 0.2063, 0, 0.7826], ["O", "2a", 0, 0, 0]], "relaxed_in": "r²SCAN+rVV10", "starting_structure": "a calculated one from the Alexandria database"}, "values": {"has_imaginary_modes": false, "highest_frequency_cm-1": 725, "optical_frequencies_at_gamma_cm-1": [53, 65, 73, 75, 78, 101, 108, 127, 166, 166, 170, 192, 195, 210, 213, 254, 283, 647], "highest_longitudinal_frequency_at_gamma_cm-1": 725, "frequencies_at_zone_boundary_cm-1": {"q = (0, 0, 1/2)": [30, 31, 50, 52, 62, 67, 70, 75, 106, 108, 126, 161, 165, 170, 192, 196, 210, 213, 271, 286, 648], "q = (1, 0, 1/2)": [42, 50, 51, 54, 62, 78, 83, 88, 95, 95, 133, 147, 166, 183, 194, 207, 210, 213, 239, 277, 710], "q = (1/2, 1/2, 1/2)": [44, 56, 59, 68, 71, 75, 94, 98, 114, 128, 133, 164, 171, 179, 192, 196, 211, 227, 242, 268, 647], "q = (1, 0, 0)": [48, 52, 53, 55, 65, 73, 80, 83, 95, 99, 137, 148, 166, 181, 191, 207, 210, 213, 237, 278, 699], "q = (1/2, 1/2, 0)": [52, 54, 64, 64, 72, 73, 92, 98, 115, 128, 134, 162, 171, 178, 192, 196, 210, 228, 241, 269, 647]}, "dispersion_cm-1": {"(ζ, 0, 0)": {"ζ = 0": [0, 0, 0, 53, 65, 73, 78, 79, 105, 108, 127, 166, 167, 170, 192, 203, 210, 213, 255, 283, 714], "ζ = 1/4*": [15, 18, 33, 53, 64, 72, 73, 87, 104, 107, 123, 166, 167, 171, 192, 202, 210, 213, 253, 283, 711], "ζ = 1/2*": [30, 33, 52, 58, 64, 69, 72, 93, 99, 103, 118, 165, 166, 175, 192, 202, 210, 213, 247, 282, 706], "ζ = 3/4*": [44, 45, 52, 57, 66, 72, 78, 89, 97, 98, 125, 157, 166, 180, 191, 205, 210, 213, 240, 280, 701], "ζ = 1": [48, 52, 53, 55, 65, 73, 80, 83, 95, 99, 137, 148, 166, 181, 191, 207, 210, 213, 237, 278, 699]}, "(0, ζ, 0)": {"ζ = 0": [0, 0, 0, 53, 65, 75, 76, 78, 101, 108, 127, 166, 170, 170, 192, 195, 213, 254, 261, 283, 647], "ζ = 1/4*": [37, 46, 52, 59, 63, 76, 78, 95, 96, 120, 138, 164, 170, 180, 185, 189, 218, 240, 255, 278, 646], "ζ = 1/2*": [49, 53, 59, 69, 71, 79, 96, 106, 110, 113, 140, 165, 171, 181, 188, 196, 210, 230, 239, 269, 647], "ζ = 3/4*": [48, 56, 58, 62, 68, 74, 88, 99, 111, 112, 134, 150, 171, 181, 189, 201, 206, 232, 235, 271, 663], "ζ = 1": [48, 52, 53, 55, 65, 73, 80, 83, 95, 99, 137, 148, 166, 181, 191, 207, 210, 213, 237, 278, 699]}, "(0, 0, ζ)": {"ζ = 0": [0, 0, 0, 53, 65, 73, 78, 93, 101, 108, 127, 166, 168, 170, 192, 196, 210, 213, 271, 283, 648], "ζ = 1/8*": [10, 11, 17, 53, 65, 72, 77, 91, 102, 108, 126, 166, 167, 170, 192, 196, 210, 213, 271, 284, 648], "ζ = 1/4*": [20, 21, 32, 53, 65, 70, 73, 86, 104, 108, 126, 164, 165, 170, 192, 196, 210, 213, 271, 285, 648], "ζ = 3/8*": [27, 28, 45, 53, 63, 68, 70, 79, 105, 108, 126, 162, 165, 170, 192, 196, 210, 213, 271, 286, 648], "ζ = 1/2": [30, 31, 50, 52, 62, 67, 70, 75, 106, 108, 126, 161, 165, 170, 192, 196, 210, 213, 271, 286, 648]}}, "density_of_states": {"bin_width_cm-1": 40, "percent_of_modes": [3, 27, 18, 7, 21, 12, 8, 1, 0, 0, 0, 0, 0, 0, 0, 0, 4, 1]}, "mean_frequency_cm-1": 161, "mean_frequency_by_element_cm-1": {"Cs": 67, "Ga": 182, "As": 156, "O": 321}, "debye_temperature_of_the_mean_frequency_K": 310, "widest_gap_cm-1": 360, "branch_groups": [{"branches": 20, "range_cm-1": [0, 286], "kinetic_energy_percent": {"As": 30, "Cs": 30, "Ga": 30, "O": 10}}, {"branches": 1, "range_cm-1": [646, 725], "kinetic_energy_percent": {"O": 92}}], "zero_point_energy_meV_per_atom": 30.0, "vibrational_free_energy_meV_per_atom": {"50 K": 29, "100 K": 23, "200 K": 0, "298 K": -35, "600 K": -183, "1000 K": -439}, "vibrational_entropy_J_per_K_mol_atoms": {"50 K": 6.1, "100 K": 15.4, "200 K": 29.1, "298 K": 38.1, "600 K": 54.9, "1000 K": 67.5}, "isochoric_heat_capacity_J_per_K_mol_atoms": {"50 K": 9.8, "100 K": 17.1, "200 K": 21.8, "298 K": 23.3, "600 K": 24.5, "1000 K": 24.8}, "isochoric_specific_heat_at_298_K_J_per_g_K": 0.285, "mean_on_site_force_constant_N_per_m": {"Cs": 39, "Ga": 169, "As": 122, "O": 147}, "rms_displacement_along_one_axis_at_298_K_Å": {"Cs": 0.129, "Ga": 0.097, "As": 0.099, "O": 0.135}, "rms_displacement_along_one_axis_at_0_K_Å": {"Cs": 0.046, "Ga": 0.042, "As": 0.043, "O": 0.073}, "rms_displacement_by_axis_at_298_K_Å": {"Cs": {"a": 0.112, "b": 0.133, "c": 0.129}, "Ga": {"a": 0.081, "b": 0.098, "c": 0.102}, "As": {"a": 0.093, "b": 0.098, "c": 0.1}, "O": {"a": 0.083, "b": 0.147, "c": 0.153}}}, "ground_state": {"method": "r²SCAN+rVV10", "program": "dft", "energy_above_hull_meV_per_atom": 5, "magnetic_order": "none"}, "notes_on_the_results": {"notes": ["The zone's boundary is listed only where a wave doubles the cell. The softest mode there has 41% of its kinetic energy on Cs, 28% on As and 28% on Ga, and moves the atoms mostly along a."]}, "run_times": {"this_property": ["r²SCAN+rVV10 single point (7 atoms, 192 k-points): 22 s on 4 vCPUs (Intel Xeon).", "r²SCAN+rVV10 single point, 64 runs: from 6 s (7 atoms, 192 k-points) to 31 s (14 atoms, 96 k-points) on 16 vCPUs, summing to 14 min.", "r²SCAN DFPT permittivity and Born charges with their ground state (7 atoms, 135 k-points, further k-points of its own for the field's response): 32 s on 16 vCPUs (AMD EPYC).", "phonopy, phonon spectrum and thermal properties from given force constants (7 atoms): 2 s on 4 vCPUs (AMD EPYC).", "phonopy, phonon density of states from given force constants (7 atoms): 2 s on 4 vCPUs (AMD EPYC).", "phonopy, phonon dispersion from given force constants (7 atoms): 1 s on 4 vCPUs (AMD EPYC).", "Together these used 3.9 vCPU-hours."]}}